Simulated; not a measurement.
{"formula": "Rb3Pm3PaS8", "space_group": "R-3m", "property": "relaxed structure and formation energy", "method": {"name": "r²SCAN+rVV10", "program": "our DFT code", "known_error": "On compounds of Pa to Cm in our tests, with or without rVV10, it missed over 50 measured formation enthalpies by 0.07 to 0.08 eV per atom and 147 volumes by 2.2% on average. Its competing phases and elements may have used any of our builds. Put on one zero, their energies agreed within 0.13 meV per atom in nine of ten, but about one magnetic run in fifty ended in another state."}, "notes": ["A learned potential took the relaxation's first steps, and DFT finished it. No distortion of lower symmetry was looked for, except any that an order of spins or orbitals brings, so the crystal may be unstable against one.", "The values with spin–orbit coupling rest on a further run, with no atom moved and the spins started along c. All the others leave it out. With Pa to Cm we haven't tested the coupling's effect on the formation energy against measurement, and it can differ much between functionals and between programs.", "The hull is built from a list of measured and predicted phases of these elements, in the same method. Most of those were relaxed by a learned potential and then loosely by DFT, which in a few left the potential's cell as it was.", "The density takes Pm's mass number as 145.", "A label such as S1 counts that element's sites, in the structure's order.", "The formation energy is relative to bcc Rb, double hcp Pm, tetragonal Pa and orthorhombic S₈.", "Our list of phases has no other structure of this formula, so none was compared.", "Few compounds of Pa have been made, so a missing competing phase is likelier than usual.", "Pm is calculated as trivalent, with its 4f electrons held in the core, so their moment and levels are left out. Its PAW file is pslibrary's, regenerated with an added f projector that was set by agreement with VASP.", "Holding 4f in the core leaves false steps in formation energy from one lanthanide to the next. The energy above the hull mostly cancels these steps. A frozen 4f shell overstates the lanthanides' contraction. In our r²SCAN tests against measured cells, insulators' volumes were typically 2% too large with Pr or Nd and 1 to 2% too small with Dy to Tm, against 0.5% too large with Y, La or Lu.", "A partly filled 5f shell has several states in r²SCAN, and a calculation can end in one that is up to 0.1 eV per atom above the lowest, with another gap and another ranking of the magnetic orders.", "The moments on protactinium are the spins alone, without the orbital moment, which opposes the spin and is usually as large or larger. The real moments on protactinium, and their order, may be quite different, or they may vanish.", "In our tests on compounds of Th, Pa and U, spin–orbit coupling's change in the formation energy was up to 0.08 eV per atom more positive in VASP than in our DFT code.", "Its values with spin–orbit coupling are our DFT code's without it, plus the changes that VASP finds in r²SCAN, since our DFT code can't add it with our PAW files that hold 4f electrons in the core.", "r²SCAN+rVV10 can choose the wrong magnetic order, or give one to a crystal that really has none."], "caution": "Some of these results are doubtful; see the notes after them.", "structure": {"cell": {"a": 8.255, "c": 23.136}, "sites": [["Rb", "9d", 0.5, 0, 0.5], ["Pm", "9e", 0.5, 0, 0], ["Pa", "3a", 0, 0, 0], ["S", "6c", 0, 0, 0.2677], ["S", "18h", 0.162, 0.838, 0.064]], "relaxed_in": "r²SCAN+rVV10", "before_relaxation": {"source": "a calculated one from the Alexandria database", "space_group": "R-3m", "cell": {"a": 8.305, "c": 23.472}, "sites": [["Rb", "9d", 0.5, 0, 0.5], ["Pm", "9e", 0.5, 0, 0], ["Pa", "3a", 0, 0, 0], ["S", "6c", 0, 0, 0.2683], ["S", "18h", 0.161, 0.839, 0.0627]]}}, "values": {"formation_energy_eV_per_atom": -2.09, "energy_above_hull_meV_per_atom": 13, "band_gap_eV": 0.41, "gap_is_direct": true, "least_direct_gap_eV": 0.41, "density_g_per_cm3": 4.3, "volume_Å3_per_atom": 30.34, "magnetic_order_without_4f_moments": "ferromagnetic", "kind_of_order_is_decided_in_this_method": false, "net_moment_without_4f_moments_μB_per_formula_unit": 1.0, "formation_energy_with_spin_orbit_eV_per_atom": -2.079, "band_gap_with_spin_orbit_eV": 0.34, "dimensions_of_bonding": 3, "is_polar": false, "nearest_neighbours_Å": {"Pa–S": 2.75, "Pm–S": 2.83, "Rb–S": 3.34}, "neighbours": {"Rb": "6 S at 3.34 Å [RbS₆ octahedron, angles 74 to 106°]", "Pm": "6 S at 2.83 Å [PmS₆ octahedron, angles 83 to 97°]", "Pa": "6 S at 2.75 Å [PaS₆ octahedron, angles 86 to 94°]", "S1": "3 Pm at 2.83 Å and 3 Rb at 3.34 Å", "S2": "1 Pa at 2.75 Å, 2 Pm at 2.83 Å and 2 Rb at 3.34 Å"}, "lowest_mixture_of_other_formulas": [{"formula": "RbPmS2", "space_group": "R-3m", "share_of_atoms": 0.8, "formation_energy_eV_per_atom": -2.145, "structure_is_by_analogy": true}, {"formula": "PaS2", "space_group": "P-62m", "share_of_atoms": 0.2, "formation_energy_eV_per_atom": -1.935, "structure_is_by_analogy": true}], "energy_above_that_mixture_meV_per_atom": 13}, "notes_on_the_results": {"notes": ["Another state ties with parallel spins, which are shown by convention.", "Through its 6 S, Pm shares edges with 4 Pm and 2 Pa. Through its 6 S, Pa shares edges with 6 Pm. That count leaves out Rb.", "Promethium and protactinium have no stable isotopes, so this crystal is radioactive.", "The magnetic order is undecided, since the lowest states are too close to rank with confidence. The spins lie 8.3 Å or more apart and hardly couple, so they would be paramagnetic at all but the lowest temperatures.", "The gap depends on the order: in r²SCAN+rVV10 and on the same k-points, another state, with opposed spins and no net moment, has a gap that is 0.06 eV wider.", "The band gap is direct, at Γ. Both edges of the gap belong to the majority spin. r²SCAN puts the filled 5f levels of protactinium too high and the empty ones too low, so the real gap may be much wider than r²SCAN's.", "In VASP's r²SCAN, the gap with spin–orbit coupling is 0.43 eV, against 0.50 eV without it. Spin–orbit coupling changes the gap by at most a third, and on average narrows the direct gaps by under a third of the least one, so the bands are taken not to be inverted by it. Its band edges weren't searched for again with spin–orbit coupling, so its gap with that may be too wide."]}, "run_times": {"relaxation_and_ground_state": ["The learned potential PET-OMat, first guess at the structure, which DFT may not use (15 atoms): 13 s on 4 vCPUs (AMD EPYC).", "Our DFT code, r²SCAN+rVV10 single point, 3 runs (15 atoms): from 13 s (50 k-points, light settings) to 22 s (50 k-points, spin-polarised, light settings) on 4 vCPUs (Intel Xeon), summing to 56 s.", "Our DFT code, r²SCAN+rVV10 single point, 7 runs (spin-polarised): from 6 s (15 atoms, 4×4×4 k-mesh, light settings) to 65 s (30 atoms, 64 k-points) on 16 vCPUs (Intel Xeon), summing to 3.0 min.", "Our DFT code, r²SCAN+rVV10 relaxation (15 atoms, 50 k-points, spin-polarised, 4 steps): 22 s on 16 vCPUs (Intel Xeon).", "Our DFT code, r²SCAN+rVV10 single point with band energies, 2 runs (15 atoms, 128 k-points, spin-polarised): 18 s (bands at 50 k-points) and 26 s (bands at 3 k-points) on 16 vCPUs (Intel Xeon)."]}}